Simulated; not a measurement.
{"property": "how strain changes a hop's barrier", "host": "θ-Al2O3", "formula": "Al2O3", "defect": "C on a site of O paired with a vacancy of O", "symbol": "C_O–v_O", "method": "Plane-wave PAW DFT, in a supercell of 190 sites with one k-point away from Γ, Gaussian smearing of 0.01 eV and no symmetry, at 0 K and without vibrations, dispersion or spin–orbit coupling. The starts are the lowest form and the highest saddle of the lowest path for long-range travel that a search with elastic bands had found in r²SCAN, without strain and with an older build. That path keeps the vacancy within 4.3 Å of the guest. r²SCAN relaxed the atoms to 0.005 eV/Å without strain, and to 0.01 at each strain of the series. The saddle, to twice those forces, came from a minimum-mode search that tested its curvature and order once but not its ends, and was mostly followed by relaxations across that mode and our own Newton steps along it. HSE06 and PBEsol each moved the atoms again, without strain. Each method has its own lattice and elastic constants, and its cutoff's middle is 570 eV in r²SCAN, 510 eV in HSE06 and 510 eV in PBEsol. Each relaxed cell was searched for lower electronic states. A strained one starts from the unstrained structure and magnetic order, so another form may come lower under strain. Dipoles come from the stress less the perfect supercell's, averaged over the defect's own symmetry.", "known_error": "This kind missed its check against measurements. The main methods missed five measured migration volumes, all small, by 93% of their mean size on average. Only one was in a host with a gap, germanium, where r²SCAN has the right sign but over twice the size. No saddle's anisotropy was checked. A migration volume can depend on the supercell's size, mostly in oxides and Ge. In r²SCAN a larger supercell changed 13 of 77 migration volumes by over 10% and 0.5 Å³, with a median of 19% among those. Ten of them were among the 32 in oxides, and two among the five in Ge.", "definitions": "Strain and stress are positive in tension. The conventional cell's a lies along x and its b in the plane of x and y, and tensors are listed as xx, yy, zz, yz, xz and xy. The elastic dipole is minus the formation energy's slope in the strain, with the atoms' chemical potentials fixed. The relaxation volume is that energy's slope in the pressure, where 1 Å³ is 6.24 meV/GPa. It's the crystal's change of volume at a fixed number of sites. An atom's listed neighbours are only its nearest, and may leave out bonds that are over about a tenth longer. So these volumes and the series leave out the new site that a vacancy's atom may take elsewhere, which its formation volume and enthalpy would include. The barrier is the saddle's energy over the lowest form's, which needn't lie beside it, and leaves out the defect's formation. The migration dipole is the saddle's less the mean over the lowest form's orientations, and a positive migration volume means that pressure raises the barrier. Under biaxial strain the crystal is a film on the named plane with a free face, and under uniaxial stress a bar along the named direction with free sides, both by linear elasticity.", "notes": ["In the search its energy depended noticeably on the supercell's size.", "This charge needn't be the stable one at a given Fermi level.", "The series changes the barrier by more than the margin at which the search met another form and another path's top. No such rival was strained, so at the larger strains this needn't be the barrier to travel.", "Without strain, one such path runs only along one line, or any equivalent one, and the search found none as low that spreads further."], "host_crystal": {"space_group": "C2/m", "a_b_c_Å": {"r²SCAN": [11.809, 2.91, 5.621], "HSE06": [11.802, 2.908, 5.615], "PBEsol": [11.814, 2.919, 5.635]}, "β_in_r²SCAN_degrees": 104.1, "volume_per_atom_Å3": {"r²SCAN": 9.37, "HSE06": 9.35, "PBEsol": 9.42}, "bulk_modulus_GPa": {"r²SCAN": 203, "HSE06": 203, "PBEsol": 190}, "elastic_constants_in_r²SCAN_GPa": {"C11": 298, "C12": 123, "C13": 147, "C15": -30, "C22": 428, "C23": 71, "C25": 16, "C33": 444, "C35": 17, "C44": 83, "C46": 23, "C55": 113, "C66": 133}, "band_gap_eV": {"r²SCAN": 5.57, "HSE06": 6.6, "PBEsol": 4.55}, "gap_under_pressure_meV_per_GPa": {"r²SCAN": 44.9, "HSE06": 45.4, "PBEsol": 44.9}}, "lowest_form": {"charge": 0, "net_spin_μB": 0, "structure_in_r²SCAN": {"point_group_within_0.1_Å": "2/m", "in_words": "One C lies between the sites, with 4 Al at 2.09 Å and 2 Al at 2.32 Å. A site of O, which in the perfect crystal has 3 neighbours at a mean 1.79 Å, is empty, with 2 Al at 1.70 Å and 1 Al at 1.95 Å from its middle. A second has the same distances.", "nearest_atoms_Å": ["C 0.00 0.00 0.00", "Al 0.64 -1.44 1.38", "Al -0.63 -1.44 -1.38", "Al 0.63 1.44 1.38", "Al -0.64 1.44 -1.38", "Al -2.16 0.00 0.82", "Al 2.16 0.00 -0.83"]}, "Bader_charges_and_volumes_in_r²SCAN": "C -3.11 e and 21.6 Å³; the perfect host's Al +2.59 e and 3.3 Å³; the perfect host's O -1.73 e and 13.4 Å³", "elastic_dipole_eV": {"r²SCAN": [20.6, 8.8, -29.1, 0.0, 1.4, 0.0], "HSE06": [20.4, 8.6, -29.2, 0.0, 1.5, 0.0], "PBEsol": [19.5, 8.0, -27.3, 0.0, 1.7, 0.0]}, "relaxation_volume_Å3": {"r²SCAN": 3.0, "HSE06": 3.0, "PBEsol": 3.9}}, "saddle": {"charge": 0, "net_spin_μB": 0, "structure_in_r²SCAN": {"point_group_within_0.1_Å": "1", "in_words": "One C has 3 Al at 1.89 to 2.03 Å and 1 Al at 2.23 Å, and lies 0.61 Å from a site of O, which in the perfect crystal has 3 neighbours at a mean 1.83 Å. One O lies between the sites, with 2 Al at 1.83 to 1.88 Å. A site of O, which in the perfect crystal has 3 neighbours at a mean 1.83 Å, is empty, with 1 Al at 1.75 Å and 2 Al at 2.15 to 2.19 Å from its middle. A site of O, which in the perfect crystal has 3 neighbours at a mean 1.83 Å, is empty, with 1 Al at 1.66 Å and 2 Al at 2.09 to 2.19 Å from its middle. The host's other largest moves are Al by 0.52 Å, Al by 0.40 Å, Al by 0.33 Å and Al by 0.32 Å.", "nearest_atoms_Å": ["O 0.23 0.81 -0.21", "C -0.47 -1.73 0.49", "Al 1.21 -0.33 0.92", "Al -1.22 1.07 -1.29", "Al -1.34 -1.75 -1.19", "Al -1.37 -0.52 1.80", "Al -1.29 -3.23 1.58", "Al 1.60 1.41 -1.95", "Al -1.44 2.81 1.82", "Al 1.68 -1.93 -2.12", "Al 1.39 -2.99 0.86"]}, "Bader_charges_and_volumes_in_r²SCAN": "C -2.96 e and 19.4 Å³; O -1.73 e and 15.8 Å³", "elastic_dipole_eV": {"r²SCAN": [-18.2, 9.9, 26.6, -0.2, -9.3, 4.5], "HSE06": [-18.2, 9.6, 26.8, -0.1, -9.4, 4.4], "PBEsol": [-17.1, 8.8, 23.5, -0.3, -8.3, 4.0]}, "relaxation_volume_Å3": {"r²SCAN": 1.6, "HSE06": 1.4, "PBEsol": 0.2}}, "hop": {"largest_moves_between_its_ends": "O by (-2.9, 1.6, 1.4) Å and C by (0.3, -1.2, 0.3) Å", "barrier_eV": {"r²SCAN": 3.27, "HSE06": 3.26, "PBEsol": 2.89}, "migration_dipole_eV": {"r²SCAN": [-38.9, 1.1, 55.7, -0.2, -10.7, 4.5], "HSE06": [-38.6, 1.0, 56.0, -0.1, -10.9, 4.4], "PBEsol": [-36.6, 0.7, 50.7, -0.3, -10.1, 4.0]}, "migration_volume_Å3": {"r²SCAN": -1.4, "HSE06": -1.6, "PBEsol": -3.6}, "slopes_of_the_barrier": {"meV_per_%_of_biaxial_strain": {"(0 0 1)": {"r²SCAN": 677, "HSE06": 680, "PBEsol": 661}}, "meV_per_%_of_strain_under_uniaxial_stress": {"[1 0 0]": {"r²SCAN": 599, "HSE06": 597, "PBEsol": 572}}}, "classical_rates_with_an_assumed_prefactor_of_1e13_per_s": {"at_400_°C": {"log10_of_hops_per_s": {"r²SCAN": -11.5, "HSE06": -11.4, "PBEsol": -8.7}, "factor_at_1_GPa_of_pressure": {"r²SCAN": 1.2, "HSE06": 1.2, "PBEsol": 1.5}, "range_of_the_methods_in_decades": 2.8}}}, "agreement_of_the_methods": "Each of the defect's volumes and slopes has 3 methods. Of the 5 that aren't close to zero, they agree on every sign, and their range is a median 22% of the largest size.", "series_in_r²SCAN": {"hydrostatic_pressure": {"volume_change_%": [-1.5, 0.0, 1.5], "pressure_GPa": [3.14, 0.0, -2.97], "lowest_form": {"change_in_formation_energy_meV": [58, 0, -57], "mean_distance_from_C_to_its_6_nearest_Al_Å": [2.15, 2.164, 2.178], "mean_distance_from_an_empty_site_of_O_to_its_neighbours_Å": [1.771, 1.785, 1.799]}, "saddle": {"change_in_formation_energy_meV": [24, 0, -38], "mean_distance_from_C_to_its_3_nearest_Al_Å": [1.964, 1.97, 1.975], "mean_distance_from_an_empty_site_of_O_to_its_neighbours_less_any_that_has_left_its_site_Å": [1.99, 2.006, 2.023]}, "barrier_eV": [3.235, 3.27, 3.289]}, "biaxial_strain_on_(0 0 1)": {"strain_%": [-2.0, -1.0, 0.0, 1.0, 2.0], "stress_GPa": [-8.51, -4.3, 0.0, 4.27, 8.45], "volume_change_per_unit_strain": 1.5, "lowest_form": {"change_in_formation_energy_meV": [938, 454, 0, -433, -852], "mean_distance_from_C_to_its_6_nearest_Al_Å": [2.141, 2.152, 2.164, 2.178, 2.192], "mean_distance_from_an_empty_site_of_O_to_its_neighbours_Å": [1.747, 1.765, 1.785, 1.806, 1.828]}, "saddle": {"change_in_formation_energy_meV": [-479, -239, 0, 227, 433], "mean_distance_from_C_to_its_3_nearest_Al_Å": [1.962, 1.967, 1.97, 1.971, 1.971], "mean_distance_from_an_empty_site_of_O_to_its_neighbours_less_any_that_has_left_its_site_Å": [1.996, 2.001, 2.006, 2.013, 2.019]}, "barrier_eV": [1.853, 2.576, 3.27, 3.93, 4.555]}, "uniaxial_stress_along_[1 0 0]": {"strain_%": [-1.0, 0.0, 1.0], "stress_GPa": [-2.09, 0.0, 2.14], "volume_change_per_unit_strain": 0.45, "lowest_form": {"change_in_formation_energy_meV": [284, 0, -274], "mean_distance_from_C_to_its_6_nearest_Al_Å": [2.16, 2.164, 2.169], "mean_distance_from_an_empty_site_of_O_to_its_neighbours_Å": [1.775, 1.785, 1.796]}, "saddle": {"change_in_formation_energy_meV": [-321, 0, 318], "mean_distance_from_C_to_its_3_nearest_Al_Å": [1.971, 1.97, 1.968], "mean_distance_from_an_empty_site_of_O_to_its_neighbours_less_any_that_has_left_its_site_Å": [2.013, 2.006, 2.0]}, "barrier_eV": [2.664, 3.27, 3.861]}}, "run_times": ["r²SCAN relaxation and search for lower states of the perfect supercell, in the DFT code (190 atoms): 121 s on 8 vCPUs (AMD EPYC).", "r²SCAN relaxation and search for lower states, in the DFT code (189 atoms): 449 s on 8 vCPUs (Intel Xeon).", "r²SCAN relaxations and searches for lower states under strain of the perfect supercell, in the DFT code, 3 runs (190 atoms): 175 to 450 s each on 8 vCPUs (AMD EPYC).", "r²SCAN relaxations and searches for lower states under strain, in the DFT code (189 atoms): 1,303 s on 8 vCPUs (AMD EPYC 9755).", "r²SCAN saddle search and search for lower states, in the DFT code (189 atoms): 708 s on 8 vCPUs (AMD EPYC 9755).", "r²SCAN saddle searches and searches for lower states under strain, in the DFT code (189 atoms): 1,218 s on 8 vCPUs (AMD EPYC 9755).", "HSE06 relaxation and search for lower states of the perfect supercell, in the DFT code (190 atoms): 25 s on one H200.", "HSE06 relaxation and search for lower states, in the DFT code (189 atoms): 25 s on one H100.", "HSE06 saddle search and search for lower states, in the DFT code (189 atoms): 25 s on one H100.", "PBEsol relaxation and search for lower states of the perfect supercell, in the DFT code (190 atoms): 55 s on 8 vCPUs (AMD EPYC).", "PBEsol relaxation and search for lower states, in the DFT code (189 atoms): 108 s on 8 vCPUs (AMD EPYC 9755).", "PBEsol saddle search and search for lower states, in the DFT code (189 atoms): 84 s on 8 vCPUs (AMD EPYC 9755)."]}